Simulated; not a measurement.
{"formula": "YTiCo2", "space_group": "P4/mmm", "property": "magnetic ground state among collinear orders", "method": {"name": "r²SCAN", "program": "dft", "known_error": "On metals of V to Ni other than oxides and halides in our tests, it told rightly whether a magnet has a net moment or is an antiferromagnet in 82 of 96, made strong magnets' net moments 14% too large on average, and gave moments to 13 of 22 that have no magnetic order. Its competing phases and elements may have used any of our builds. Put on one zero, their energies agreed within 0.13 meV per atom in nine of ten, but about one magnetic run in fifty ended in another state."}, "notes": ["The moments are spins alone, and a site's is that within a sphere whose radius is about 0.4 of its atom's shortest bond.", "r²SCAN puts the magnetic metals Cr, Fe and Co too low in energy beside many of their compounds, so one that has been made can seem unstable, most of all where that element is among its competing phases.", "Plain r²SCAN's moments in the antiferromagnetic metals that we tested were about right where the measured ones are large, but 1 to 2 μB too high where those are about 2 μB or less. Plain r²SCAN also gives moments, small or large, to many metals that have no magnetic order."], "caution": "Some of these results are doubtful; see the notes after them.", "structure": {"cell": {"a": 3.119, "c": 6.6}, "sites": [["Y", "1a", 0, 0, 0], ["Ti", "1b", 0, 0, 0.5], ["Co", "2h", 0.5, 0.5, 0.2959]], "relaxed_in": "r²SCAN", "starting_structure": "a calculated one from the Alexandria database"}, "values": {"magnetic_order": "antiferromagnetic", "kind_of_order_is_decided_in_this_method": true, "net_moment_μB_per_formula_unit": 0.0, "site_moments_μB": {"Y": [0.13, -0.13], "Co": [1.38, -1.38]}, "list_of_orders": [{"order": "Co opposed to Ti (spins opposed in all of the Co–Ti pairs at 2.61 Å, none of the Co–Co pairs at 2.72 Å, none at 3.14 Å and none at 3.80 Å) (0.5 μB on Ti)", "energy_meV_per_magnetic_atom": 0}, {"order": "the ground state's order (spins opposed in all of the Co–Co pairs at 2.72 Å, none at 3.14 Å and none at 3.80 Å)", "energy_meV_per_magnetic_atom": 3.1}, {"order": "spins opposed in none of the Co–Co pairs at 2.72 Å, half at 3.14 Å and none at 3.80 Å", "energy_meV_per_magnetic_atom": 70}]}, "ground_state": {"method": "r²SCAN", "program": "dft", "energy_above_hull_meV_per_atom": 64}, "notes_on_the_results": {"notes": ["By their coarse meshes of k-points, the list's energies can be several meV off.", "Spins are opposed in all of the Co–Co pairs at 2.69 Å and in none at 3.12 Å. The spins form (001) layers 2.7 to 3.9 Å apart, two up and two down.", "This is the lowest state found from 14 collinear starts. The list's distances and energies, per Co, are from rougher runs with fewer k-points, on the structure relaxed from parallel spins. With the two compared states relaxed and with the full k-points, this state lies 4.3 meV per Co below the state that parallel spins led to. The order that is lowest in the list ends 4.3 meV per Co above this one. Some spins of a parallel start turned over by themselves, so there is no relaxed parallel state to compare with. The list leaves out further states, from +71 up."]}}